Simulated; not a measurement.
{"formula": "Ta3RuN", "space_group": "Cmcm", "property": "plasma frequency and Fermi velocity", "method": {"name": "r²SCAN", "program": "The DFT code and BoltzTraP2 26.3.1", "known_error": "In our tests on 28 metals, its plasma frequencies missed the measured ones by 13% in the median and were mostly too high, most of all in the magnets Fe and FeSn, at 1.7 and 2.6 times the measured."}, "notes": ["BoltzTraP2 interpolated the bands from 1712 irreducible k-points. The sums over the Fermi surface are at 300 K, without spin–orbit coupling. The plasma frequency is Drude's, unscreened. All electrons are taken to have one mean free path λ, which isn't calculated. Correlations that make electrons heavier are left out."], "values": {"plasma_frequency_eV": 3.73, "rms_fermi_velocity_1e5_m_per_s": 3.69, "resistivity_times_mean_free_path_1e-16_ohm_m2": 14.0, "lowest_plasma_frequency_eV": 2.94, "highest_plasma_frequency_eV": 4.36, "resistivity_times_mean_free_path_along_best_axis_1e-16_ohm_m2": 10.8, "resistivity_times_mean_free_path_along_worst_axis_1e-16_ohm_m2": 20.1}, "structure": {"cell": {"a": 3.077, "b": 11.025, "c": 8.52}, "sites": [["Ta", "4c", 0, 0.0426, 0.25], ["Ta", "8f", 0, 0.3682, 0.0487], ["Ru", "4c", 0, 0.746, 0.25], ["N", "4a", 0, 0, 0]], "relaxed_in": "r²SCAN", "starting_structure": "a calculated one from the Alexandria database"}, "ground_state": {"method": "r²SCAN", "program": "dft", "energy_above_hull_meV_per_atom": 79, "magnetic_order": "none"}, "notes_on_the_results": {"notes": ["The plasma frequency is 4.36 eV along a, 3.77 along c and 2.94 along b, with a root mean square of 3.73. On their own k-mesh, these sums have 0.57 states per eV and atom at the Fermi level.", "The resistivity times λ is 10.8 × 10⁻¹⁶ Ω m² along a, 13.9 along c and 20.1 along b, with a harmonic mean of 14.0."]}, "run_times": {"this_property": ["r²SCAN single point with band energies, 8 runs (10 atoms, 432 k-points): from 9 s (bands at 120 k-points) to 22 s (bands at 856 k-points) on 16 vCPUs (AMD EPYC), summing to 2.1 min.", "BoltzTraP2, band interpolation and Boltzmann transport, 4 runs (10 atoms): from 4 s (7 bands, 120 irreducible k-points) to 17 s (7 bands, 1,712 irreducible k-points) on 4 vCPUs (AMD EPYC), summing to 31 s.", "Together these used 36 vCPU-minutes."]}}